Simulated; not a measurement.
{"formula": "La4Co2Pd", "space_group": "I-42d", "property": "Bader charges", "method": {"name": "r²SCAN, with Bader's analysis of the density", "program": "our DFT code", "known_error": "In our tests on over 100 crystals, our DFT code's and VASP's mean charges of an element differed by 0.01 e in the median, and by about 0.3 e at most, in perchlorates, where our DFT code's match a calculation with all the electrons."}, "notes": ["A Bader charge is not an oxidation state: in a salt it's usually smaller, and in an alloy it also counts how the atoms share the space.", "Our own script averages the atoms' charges, and gives any maximum of the density on a bond between two like atoms of a non-metal or metalloid to those atoms.", "Electrons between the atoms, as in an electride, count as an atom's unless the density has a maximum there.", "The remaining notes are on the crystal's structure and ground state.", "r²SCAN puts the magnetic metals Cr, Fe and Co too low in energy beside many of their compounds, so one that has been made can seem unstable, most of all where that element is among its competing phases."], "values": {"mean_charges_e": {"La": 1.06, "Co": -1.42, "Pd": -1.4}, "mean_basin_volumes_Å3": {"La": 24.5, "Co": 24.4, "Pd": 28.7}}, "structure": {"cell": {"a": 9.128, "c": 8.424}, "sites": [["La", "16e", 0.0566, 0.1936, 0.3363], ["Co", "8d", 0.3708, 0.25, 0.125], ["Pd", "4a", 0, 0, 0]], "relaxed_in": "r²SCAN", "starting_structure": "a calculated one from the Alexandria database"}, "ground_state": {"method": "r²SCAN", "program": "our DFT code", "energy_above_hull_meV_per_atom": 117, "magnetic_order": "none"}, "run_times": {"this_property": ["Our DFT code, r²SCAN single point with Bader charges (14 atoms, 256 k-points): 61 s on 4 vCPUs (AMD EPYC)."]}}